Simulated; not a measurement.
{"formula": "TlIn2PuCl6", "space_group": "P2_1/c", "property": "orbital make-up of the electronic states", "method": {"name": "r²SCAN+U (U = 1 eV on Pu), with Löwdin's projections of the states", "program": "dft", "known_error": "We haven't tested it with a U on an f shell, and without a U another choice of orbitals often changes a share by 10 to 60% of itself, and typically moves a centre by 0.1 eV, or by 0.3 for an early metal's d and 0.7 for a metal's p."}, "notes": ["The DFT code projects the states on free atoms' orbitals, made orthogonal by Löwdin's method, and our own script averages over energy, so counts and shares are approximate.", "A shell's centre is the mean energy of the middle 80% of its filled states, over all its element's atoms, and its marks are the means around their 10% and 90% points. Its count includes its share of the bonds, so a formally empty shell has one too.", "Energies are from the valence-band top, and states are counted down to −12 eV, or −17 for Tl 6s, Tl 6p, In 5s, In 5p, Pu 6d and Cl 3p. A shell may have gaps between its marks, so its centre is a mean and needn't be a level. Weight in a distant band can pull a mark far out, and the centre too.", "The U lowers the filled states of the shell that it acts on and raises the empty ones, so these figures depend on its size.", "In reality the 5f states of Pu are much changed by spin–orbit coupling and by correlation, which are left out, so their figures are only a rough guide.", "The shares of the highest filled and the lowest empty state are means over any states that are degenerate with them. Those within 0.3 eV can differ, since a flatter band nearby can outweigh that state.", "The rest of the states lies in shells that aren't named, such as most elements' outer s, or in no orbital, as between the atoms. Most metals' empty p shells aren't projected on, so their neighbours' counts and shares take in part of that weight.", "The d shell of Pu is wide enough to take in part of the neighbours' states, so its weight in the filled states can be too high.", "These states are calculated without spin–orbit coupling, which would split In 5p and Tl 6p.", "The remaining notes are on the crystal's structure and ground state.", "With spin–orbit coupling a gap in r²SCAN+U is usually too narrow, so it needn't be nearer the real one than the gap without.", "r²SCAN+U can choose the wrong magnetic order, or give one to a crystal that really has none."], "caution": "The crystal's structure or ground state is in some doubt; see the notes after the results.", "structure": {"cell": {"a": 7.306, "b": 8.47, "c": 12.264, "beta": 120.65}, "sites": [["Tl", "2a", 0, 0, 0], ["In", "4e", 0.1997, 0.0735, 0.7321], ["Pu", "2d", 0.5, 0, 0.5], ["Cl", "4e", 0.1439, 0.1533, 0.4653], ["Cl", "4e", 0.2518, 0.7347, 0.4122], ["Cl", "4e", 0.4203, 0.0769, 0.2637]], "relaxed_in": "r²SCAN+U (U = 1 eV on Pu)", "starting_structure": "a calculated one from the Alexandria database"}, "values": {"filled_shells": {"Tl 6s": {"electrons_per_atom": 1.9, "centre_eV": -4.09, "lower_mark_eV": -5.3, "upper_mark_eV": -1.6}, "Tl 6p": {"electrons_per_atom": 0.7, "centre_eV": null, "lower_mark_eV": null, "upper_mark_eV": -2.1}, "In 5s": {"electrons_per_atom": 1.9, "centre_eV": -2.2, "lower_mark_eV": -4.6, "upper_mark_eV": -0.5}, "In 5p": {"electrons_per_atom": 0.7, "centre_eV": null, "lower_mark_eV": null, "upper_mark_eV": -1.7}, "Pu 6d": {"electrons_per_atom": 1.8, "centre_eV": null, "lower_mark_eV": null, "upper_mark_eV": -2.5}, "Pu 5f": {"electrons_per_atom": 5.2, "centre_eV": -0.65, "lower_mark_eV": -2.3, "upper_mark_eV": -0.1}, "Cl 3p": {"electrons_per_atom": 5.4, "centre_eV": -2.87, "lower_mark_eV": -4.1, "upper_mark_eV": -1.7}}, "shares_within_0.3_eV_of_the_valence_band_top_percent": {"Pu 5f": 85, "Cl 3p": 9, "In 5s": 4, "In 5p": 1, "the rest": 1}, "shares_within_0.3_eV_of_the_conduction_band_bottom_percent": {"Pu 5f": 92, "Cl 3p": 6, "Tl 6p": 1, "the rest": 1}, "shares_of_the_highest_filled_state_percent": {"Pu 5f": 71, "Cl 3p": 15, "In 5s": 13, "In 5p": 1, "the rest": 1}, "shares_of_the_lowest_empty_state_percent": {"Pu 5f": 92, "Cl 3p": 4, "Tl 6p": 2, "the rest": 2}, "other_spins_edge_below_the_valence_band_top_eV": 0.4, "other_spins_edge_above_the_conduction_band_bottom_eV": 1.12, "top_and_bottom_have_opposite_spins": false}, "ground_state": {"method": "r²SCAN+U", "program": "dft", "energy_above_hull_meV_per_atom": 38, "magnetic_order": "ferromagnetic", "kind_of_order_is_decided_in_this_method": false}, "notes_on_the_results": {"notes": ["Part of Tl 6p lies far down, among the s bands, which pull its lower mark down to −15.0 eV, and can pull its centre too, which comes out at −5.04 eV, so neither is given as a value.", "Part of In 5p lies far down, among the s bands, which pull its lower mark down to −15.0 eV, and can pull its centre too, which comes out at −4.81 eV, so neither is given as a value.", "Part of Pu 6d lies far down, among the s bands, which pull its lower mark down to −15.1 eV, and can pull its centre too, which comes out at −5.95 eV, so neither is given as a value.", "The remaining notes are on the crystal's structure and ground state.", "The ground state's moments on plutonium are the spins alone, without the orbital moments that spin–orbit coupling brings. The real moments on plutonium, and their order, may be quite different, or they may vanish.", "The magnetic order is undecided, since the lowest states are too close to rank with confidence. The spins lie 7.3 Å or more apart and hardly couple, so they would be paramagnetic at all but the lowest temperatures.", "The gap depends on the order: in r²SCAN+U and on the same k-points, another state, with opposed spins and no net moment, has a gap that is 0.05 eV wider.", "The electrons with a U may settle in several states, and this is the lowest that a search found in this cell."]}, "run_times": {"this_property": ["r²SCAN+U single point with density of states (20 atoms, 36 k-points, 336-point k-mesh for the density of states, spin-polarised): 4.2 min on 16 vCPUs (Intel Xeon)."]}}